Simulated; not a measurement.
{"fragment": "Rh(EtCp)(cod)", "formula": "RhC15H21", "covered_by": "(EtCp)*, 2 in the cell, or 1.3 a nm²", "abbreviations": {"EtCp": "ethylcyclopentadienyl, C7H9", "cod": "1,5-cyclooctadiene, C8H12"}, "face": "Rh(111)", "about": "Part of a network of reactions for the thermal atomic layer deposition of Rh on itself. The slab was cut from the crystal at rev-vdW-DF2's lattice (a = 3.811 Å), and is 6.6 Å thick, with its lowest 50% of atoms held. In rev-vdW-DF2's tests of this slab with Cl, CO and an adatom, a finer k-mesh than the energies' moved an energy of adsorption by up to 0.01 eV (0.6%), a wider cell (where the site was the same) by 0.04 eV (2.1%), and more held layers by 0.06 eV (3.0%), where the percentages are of those energies' mean size. The clean slab has no moment in rev-vdW-DF2, but r²SCAN+rVV10 has a magnetic state that is 3 meV an atom lower, which isn't used.", "method": "Plane-wave PAW DFT in our DFT code. rev-vdW-DF2 made the structures and vibrations, from starts that learned potentials proposed, and r²SCAN+rVV10, optB88-vdW and RPBE are single points on those structures. optB88-vdW is close kin to rev-vdW-DF2, so their agreement shows little. RPBE has no dispersion, so it binds large fragments too weakly, to the slab and to each other. A star marks what is adsorbed. Energies are electronic, with no zero-point energy unless they say so. PET-MAD ran with D3 dispersion. The slab is Rh100, with its lowest 50 atoms held, in a cell of 1.57 nm² by 32.5 Å, with a dipole correction. Its k-mesh is 2×2 shifted for structures and 3×3 for energies, which are extrapolated from a Gaussian smearing of 0.2 eV. Each energy had a search for lower electronic states. rev-vdW-DF2's also tested for a magnet, and the other methods have spin only where it found one. In a bond or a structure the slab's atoms are marked (s) and the layer's (l), and z is from the slab's highest atom under the layer alone. Atoms count as bonded within 1.22 times the sum of their covalent radii plus 0.1 Å, and hollows of different stacking aren't told apart. Wavenumbers are with the slab held still, so by the reduced mass the stretch of a bond to one of its atoms is too low, by up to about half where that atom is much the lighter. The layer is held still too, so the stretch of a heavy atom's bond to one of its light atoms can be several times too low. The layer's copies are spectators, and whatever the equation names is added to them. Every structure has that same count, which stay whole on the slab but are arranged anew, and its energy is taken against the layer alone, as its own search arranged it, which needn't be the lowest way. What is added can squeeze the spectators into the rest of a small cell, which can cost more than on a wide face at this coverage. Only a metal atom that is added, bare or in a complex, may bond to spectators, and not if one of its ligands is their like. Any other bond to one counts as another species, and so as another step. Whether such a layer would form, or last at a process's temperature, isn't tested here.", "the_layer_alone_in_rev-vdW-DF2": {"copies_by_their_bonds": {"C to 1 Rh (×5)": 2}}, "known_errors": ["Against 9 binding energies of H, O and small molecules on Ru, Rh and Ir, derived from measurements, the mean absolute error was 0.33 eV (29% of the mean size) in rev-vdW-DF2, 0.49 (43%) in r²SCAN+rVV10, 0.33 (29%) in optB88-vdW and 0.29 (25%) in RPBE. In rev-vdW-DF2, all of them were too strong. RPBE's error is mostly that of NH₃ and two alkanes, which it binds too weakly or not at all. In rev-vdW-DF2, 7 differences between them of over 0.2 eV (0.61 on average) were 25% off, and 100% had the right sign. So rev-vdW-DF2 missed our pass mark (0.2 eV and 25%, with differences under 50% off and 85% right in sign). Trends between faces are barely tested. No measured case had a halogen, a precursor or a large ligand, or was on Mo or a compound.", "In all 26 whole reactions that were checked against tabulated enthalpies (of metal halides, carbonyls and RuO₄), all four methods put the way from the gaseous precursor to the film too far uphill, by a mean 1.6 to 1.9 eV a molecule (47% to 57% of the mean size). Their spread doesn't show this error, and how it's shared among the steps is unknown.", "That check is of clean faces. Among spectators only two values were checked, water's binding among O on Ru and CO's barrier to burning among O on Rh (with 0.44 of a layer, against the measured 0.5), and the mean absolute error was 0.18 eV (20% of the mean size) in rev-vdW-DF2, 0.33 (37%) in r²SCAN+rVV10, 0.18 (21%) in optB88-vdW and 0.27 (30%) in RPBE. These are too few for a pass.", "A lower arrangement may exist. A fragment that is no step's reactant has seldom had such a start.", "Of 161 random states and tops on covered faces, a search twice as long from another seed found one lower by over 0.1 eV for 29 (18%), by 1.12 eV at most, and only a higher one for 25. It found one for 1 of the 2 that had none.", "In 14 random cases with no spin in the narrower cells, VASP's r²SCAN+rVV10 gave the saddles' heights over their two ends within 0.008 eV of this program's on average (1.0% of their mean size), and 0.04 eV at worst."], "search": "The learned potential PET-MAD relaxed 56 starts, and then 32 changes to the lowest. The starts brought the free molecule down onto the layer or into a hole in it, or took its poses from the clean face, so a lower form may lie behind a barrier. Another learned potential relaxed the lowest again. DFT relaxed 5 of the proposed structures.", "reaction": "Rh(EtCp)(cod)(g) → Rh(EtCp)(cod)*", "its_energy_eV": {"covered": {"rev-vdW-DF2": -1.28, "r²SCAN+rVV10": -1.59, "optB88-vdW": -1.48, "RPBE": 0.51, "range": "2.10 eV, 173% of their mean size (0.31 eV without RPBE)", "signs": "differ, but only by RPBE's"}, "clean": {"rev-vdW-DF2": -1.56, "r²SCAN+rVV10": -1.96, "optB88-vdW": -1.63, "RPBE": 0.37}}, "rise_from_the_clean_face_eV": {"rev-vdW-DF2": 0.28, "r²SCAN+rVV10": 0.37, "signs": "agree"}, "in_rev-vdW-DF2": {"bonded": "C to 1 Rh (×2)", "bonded_on_the_clean_face": "C to 1 Rh (×2)", "bonds_to_the_slab_Å": {"C12–Rh(s)": [2.27], "C14–Rh(s)": [2.25]}, "own_bonds_Å": {"C2–C6": 1.52, "Rh1–C9": 2.25, "C6–C9": 1.5, "Rh1–C10": 2.24, "C9–C10": 1.44, "Rh1–C12": 2.39, "C10–C12": 1.47, "Rh1–C14": 2.4, "C12–C14": 1.46, "Rh1–C16": 2.21, "C9–C16": 1.44, "C14–C16": 1.47, "Rh1–C18": 2.14, "Rh1–C20": 2.13, "C18–C20": 1.42, "C20–C22": 1.51, "C22–C25": 1.54, "Rh1–C28": 2.14, "C25–C28": 1.52, "Rh1–C30": 2.12, "C28–C30": 1.42, "C30–C32": 1.51, "C18–C35": 1.52, "C32–C35": 1.54}, "bader_charge_e": 0.02, "bader_charges_e": {"Rh1": 0.47, "C2": 0.02, "C6": 0.06, "C9": -0.06, "C10": -0.14, "C12": -0.13, "C14": -0.12, "C16": -0.14, "C18": -0.08, "C20": -0.09, "C22": 0.06, "C25": 0.06, "C28": -0.09, "C30": -0.07, "C32": 0.06, "C35": 0.06}, "work_function_eV": {"the_layer_alone": 4.13, "with_it": 3.68}, "wavenumbers_cm-1": "25 31 43 50 58 69 74 89 130 155 164 172 183 223 241 257 277 293 301 332 353 375 381 424 453 472 493 506 536 565 608 672 682 743 749 761 764 772 794 799 806 820 846 848 855 874 884 937 956 958 960 974 979 983 991 1021 1042 1044 1059 1071 1138 1150 1158 1169 1190 1197 1213 1218 1223 1272 1281 1285 1286 1301 1313 1314 1339 1348 1349 1354 1376 1417 1424 1427 1437 1439 1444 1445 1451 1466 2640 2886 2889 2910 2934 2940 2946 2951 2951 2976 2978 2985 2991 2998 3004 3018 3023 3061 3082 3107 3112", "to_the_nearest_spectators_Å": ["H29–H(l) 2.57", "H15–H(l) 2.59"], "structure_Å": "Rh1 0.00 0.00 4.30; C2 -2.43 2.97 3.48; H3 -1.84 2.99 4.41; H4 -3.39 3.46 3.66; H5 -1.89 3.57 2.72; C6 -2.64 1.54 2.98; H7 -3.26 0.96 3.69; H8 -3.24 1.58 2.03; C9 -1.38 0.78 2.70; C10 -0.06 1.32 2.49; H11 0.22 2.37 2.54; C12 0.84 0.24 2.07; H13 1.93 0.30 2.17; C14 0.08 -1.00 2.12; H15 0.52 -1.99 2.26; C16 -1.26 -0.65 2.59; H17 -2.08 -1.35 2.71; C18 0.57 1.35 5.86; H19 0.44 2.37 5.48; C20 1.71 0.64 5.40; H21 2.38 1.18 4.71; C22 2.35 -0.53 6.11; H23 3.05 -1.00 5.41; H24 2.97 -0.18 6.96; C25 1.32 -1.58 6.58; H26 1.81 -2.57 6.61; H27 1.00 -1.37 7.61; C28 0.12 -1.64 5.66; H29 0.02 -2.57 5.07; C30 -1.08 -0.91 5.87; H31 -2.01 -1.34 5.47; C32 -1.30 0.07 7.00; H33 -2.21 0.65 6.77; H34 -1.51 -0.46 7.95; C35 -0.13 1.05 7.18; H36 0.61 0.66 7.90; H37 -0.50 1.99 7.61; Rh(s) 0.54 -0.54 -0.04; H(l) -2.14 -3.94 4.92; H(l) 2.35 -3.82 2.27"}, "run_times": ["a search for a fragment's layers with the learned potential PET-MAD (196 atoms): 5,414 s on 16 vCPUs (AMD EPYC).", "anneals by molecular dynamics, and relaxations with a learned potential, and not DFT (132 atoms): 115 s on one shared H100.", "relaxations with a learned potential, and not DFT, 2 runs (132 to 169 atoms): 2 to 3 s each on one shared H100.", "rev-vdW-DF2 relaxation of a slab in our DFT code, 9 runs (132 to 169 atoms): 278 to 2,704 s each on 16 vCPUs (AMD EPYC, Intel Xeon).", "rev-vdW-DF2 single point on a slab in our DFT code, with a search for lower electronic states, 2 runs (132 atoms): 92 to 1,802 s each on 16 vCPUs (AMD EPYC).", "a search for a fragment's poses with the learned potential PET-MAD (137 atoms): 1,999 s on 16 vCPUs (Intel Xeon).", "a search for a fragment's poses among spectators with the learned potential PET-MAD (169 atoms): 812 s on 16 vCPUs (Intel Xeon).", "a run of our DFT code that needed more memory, 3 runs (132 to 169 atoms): 316 to 595 s each on 16 vCPUs (AMD EPYC, Intel Xeon).", "rev-vdW-DF2 single point on a slab in our DFT code, with a search for lower electronic states, 3 runs (132 to 169 atoms): 555 to 1,305 s each on 32 vCPUs (AMD EPYC).", "r²SCAN+rVV10 single point on a slab in our DFT code, with a search for lower electronic states, 2 runs (132 to 169 atoms): 489 to 579 s each on 16 vCPUs (AMD EPYC).", "optB88-vdW single point on a slab in our DFT code, with a search for lower electronic states, 2 runs (132 to 169 atoms): 162 to 240 s each on 16 vCPUs (AMD EPYC).", "RPBE single point on a slab in our DFT code, with a search for lower electronic states, 2 runs (132 to 169 atoms): 130 to 186 s each on 16 vCPUs (AMD EPYC, Intel Xeon).", "rev-vdW-DF2 force constants of an adsorbate by finite differences in our DFT code, 7 runs (169 atoms): 1,407 to 3,424 s each on 16 vCPUs (AMD EPYC, Intel Xeon)."]}